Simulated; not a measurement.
{"formula": "NaCo3(HPO4)2(PO4)", "space_group": "C2/c", "property": "effective masses", "method": {"name": "r²SCAN+U without spin–orbit coupling or phonons, as the bare bands' conductivity masses, averaged over each edge's carriers at 300 K", "program": "The DFT code and BoltzTraP2 26.3.1"}, "notes": ["A carrier's mass is the harmonic mean over directions.", "The distance to the next band is the least at one k-point, among the states within 0.1 eV of the edge.", "The moments are held in their order, which a real crystal may have lost at 300 K. Another order, even of nearly the same energy, can halve or double a heavy mass.", "Values are capped at 50 mₑ. A heavier mass is only rough, and the interpolation's noise can make it far too light.", "These masses can depend strongly on the U, and with the same U two codes differed by a quarter in one of our tests. Real carriers in such a crystal may hop as small polarons, which are left out.", "Coordinates of k are in the reciprocal axes of the conventional cell.", "The remaining notes are on the crystal's structure and ground state.", "In our tests on oxides, the gap in r²SCAN with a U missed measured ones by 0.5 eV on average, and was about as often too wide as too narrow.", "r²SCAN+U can choose the wrong magnetic order, or give one to a crystal that really has none."], "caution": "Some of these results are doubtful; see the notes after them.", "values": {"electron_mass_mₑ": "over 50", "electron_masses_by_direction_mₑ": {"along c": 48, "normal to the bc plane": "over 50", "along b": "over 50"}, "electron_density_of_states_mass_mₑ": 23, "effective_density_of_conduction_states_at_300_K_per_cm3": 2.9e+21, "conduction_bottom_at": "zone-boundary point k = (1, 0, −0.5)", "distance_to_the_next_conduction_band_of_its_spin_eV": 0.37, "hole_mass_mₑ": 18, "hole_masses_by_direction_mₑ": {"at 15° from the normal to the bc plane": 9.4, "along b": 28, "at 15° from c": 34}, "hole_density_of_states_mass_mₑ": 15, "effective_density_of_valence_states_at_300_K_per_cm3": 1.5e+21, "valence_top_at": "zone-boundary point k = (0.5, 0.5, 0)", "distance_to_the_next_valence_band_of_its_spin_eV": 0.01}, "structure": {"cell": {"a": 11.87, "b": 12.093, "c": 6.539, "beta": 114.03}, "sites": [["Na", "4e", 0, 0.0445, 0.25], ["Co", "4e", 0, 0.7199, 0.25], ["Co", "8f", 0.2113, 0.1614, 0.6255], ["H", "8f", 0.1186, 0.4927, 0.8132], ["P", "4e", 0, 0.3156, 0.25], ["P", "8f", 0.2163, 0.1118, 0.1093], ["O", "8f", 0.0349, 0.2412, 0.4609], ["O", "8f", 0.108, 0.3911, 0.2683], ["O", "8f", 0.1426, 0.409, 0.8469], ["O", "8f", 0.1532, -0.0005, 0.5957], ["O", "8f", 0.1553, 0.1743, 0.8876], ["O", "8f", 0.215, 0.1792, 0.3048]], "relaxed_in": "r²SCAN+U (U = 2.3 eV on Co)", "starting_structure": "a calculated one from the Materials Project"}, "ground_state": {"method": "r²SCAN+U", "program": "dft", "energy_above_hull_meV_per_atom": 0, "magnetic_order": "antiferromagnetic", "kind_of_order_is_decided_in_this_method": false}, "notes_on_the_results": {"notes": ["Electrons, whose edge lies at the zone-boundary point k = (1, 0, −0.5): 47.8 mₑ along c, 30000 normal to the bc plane and 78000 along b, with a harmonic mean of 140. Their density-of-states mass, with all bands and valleys, is 23.5 mₑ. At the edge's own wavevector, the next band of its spin lies 0.37 eV higher. Among the states within 0.1 eV of the edge, that vertical distance is no smaller.", "The valence band comes within 0.02 eV of its top at the zone-boundary point k = (1, 0, −0.5) too.", "The remaining notes are on the crystal's structure and ground state.", "The magnetic order is undecided, since the lowest states are too close to rank with confidence."], "on_the_method": {"known_error": "We have no test on magnets or on bands as narrow as its electrons' and holes', whose masses depend strongly on the functional and the U, and whose real carriers often hop as small polarons."}}, "run_times": {"this_property": ["r²SCAN+U single point with band energies, 5 runs (42 atoms, 90 k-points, spin-polarised): from 2.6 min (bands at 2 k-points) to 8.0 min (bands at 320 k-points) on 16 vCPUs (AMD EPYC), summing to 28 min.", "BoltzTraP2, band interpolation and Boltzmann transport (42 atoms, 18 bands, 327 irreducible k-points): 6 s on 4 vCPUs (AMD EPYC).", "Together these used 7.4 vCPU-hours."]}}